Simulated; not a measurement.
{"formula": "AuZnAl", "space_group": "F-43m", "property": "orbital make-up of the electronic states", "method": {"name": "r²SCAN, with Löwdin's projections of the states", "program": "our DFT code", "known_error": "In our tests on 61 crystals, our DFT code and VASP agreed within 0.05 eV on a centre and 1 point on a share nine times in ten, but another choice of orbitals often changes a share by 10 to 60% of itself, and typically moves a centre by 0.1 eV, or by 0.3 for an early metal's d and 0.7 for a metal's p."}, "notes": ["Our DFT code projects the states on free atoms' orbitals, made orthogonal by Löwdin's method, and our own script averages over energy, so counts and shares are approximate.", "A shell's centre is the mean energy of the middle 80% of its filled states, over all its element's atoms, and its marks are the means around their 10% and 90% points. Its count includes its share of the bonds, so a formally empty shell has one too.", "In our tests against measurement (in arXiv:1505.05245 and arXiv:2007.11150), r²SCAN put the d states of Zn and Cd 1.6 to 3.2 eV too high.", "Energies are from the Fermi level, and states are counted down to −12 eV, or −17 for Zn 3d and Al 3p. A shell may have gaps between its marks, so its centre is a mean and needn't be a level. Weight in a distant band can pull a mark far out, and the centre too.", "Densities of states are of both spins, and are converged to about 5%, except beside narrow peaks and in dips. Those at the Fermi level are averaged over about 0.1 eV, so beside a steep edge they take in its tail.", "The rest of the states lies in shells that aren't named, such as most elements' outer s, or in no orbital, as between the atoms. Most metals' empty p shells aren't projected on, so their neighbours' counts and shares take in part of that weight.", "These states are calculated without spin–orbit coupling, which would split Au 5d."], "structure": {"cell": {"a": 6.011}, "sites": [["Au", "4a", 0, 0, 0], ["Zn", "4c", 0.25, 0.25, 0.25], ["Al", "4d", 0.75, 0.75, 0.75]], "relaxed_in": "r²SCAN", "starting_structure": "a calculated one from the Open Quantum Materials Database"}, "values": {"filled_shells": {"Au 5d": {"electrons_per_atom": 9.6, "centre_eV": -5.74, "lower_mark_eV": -7.3, "upper_mark_eV": -4.6}, "Zn 3d": {"electrons_per_atom": 10.0, "centre_eV": -7.48, "lower_mark_eV": -7.8, "upper_mark_eV": -6.2}, "Al 3p": {"electrons_per_atom": 2.6, "centre_eV": -3.45, "lower_mark_eV": -7.7, "upper_mark_eV": -0.5}}, "states_at_the_fermi_level_per_eV_per_atom": 0.33, "mean_states_per_eV_per_atom_in_ranges_from_the_fermi_level": {"−1.5 to 0 eV": 0.36, "−0.3 to 0 eV": 0.34, "0 to 0.3 eV": 0.32, "0 to 1.5 eV": 0.29}, "shares_at_the_fermi_level_percent": {"Al 3p": 53, "Au 5d": 7, "Zn 3d": 1, "the rest": 38}, "states_at_the_fermi_level_per_eV_per_atom_of_its_element": {"Au 5d": 0.073, "Zn 3d": 0.01, "Al 3p": 0.53}}, "ground_state": {"method": "r²SCAN", "program": "our DFT code", "energy_above_hull_meV_per_atom": 36, "magnetic_order": "none"}, "notes_on_the_results": {"notes": ["Within 1.5 eV of the Fermi level the density of states, per eV and atom and averaged over about 0.1 eV, is highest (0.39) at −1.20 eV. Within 1.5 eV of the Fermi level it is lowest (0.24) at the upper end of that range."]}, "run_times": {"this_property": ["Our DFT code, r²SCAN single point with density of states (3 atoms, 10×10×10 k-mesh, 19×19×19 k-mesh for the density of states): 18 s on 4 vCPUs (Intel Xeon)."]}}